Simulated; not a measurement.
{"material": "amorphous SiO₂/largely crystalline HfO₂ with an oxide layer of 75% Ge and 25% Ta", "family": "dipole layers between amorphous silica and largely crystalline hafnia", "design": {"dopant": "Ta", "codopant": "Ge", "share": 75}, "added_cations_1e14_per_cm2": {"Ge": 5.44, "Ta": 1.81}, "method": "Learned potentials made this structure. NEP89 quenched the two films, and PET-MAD relaxed them, and then, with every mass set to 25 u, melted the middle of the stack at 5000 K, held it at 3200 K for 4.5 ps, cooled it to 1400 K in 9 ps and then to 100 K, and relaxed it. r²SCAN at 500 eV (PAW, Γ point, dipole correction) then relaxed it for up to 12 steps, towards 0.12 eV/Å. Atoms tagged 0 stayed where the potentials put them, and those tagged 2 moved as one body. The undoped stacks' and crystalline oxides' values were calculated beforehand in the DFT code, with the same PAW files. A threshold shift is the vacuum step of a blank, which is the same stack with a layer of HfO₂, less this stack's.", "check_against_measurements": "This method missed its check: for six elements, differences between mean shifts were 0.32 V off, where 0.25 was allowed and predicting no change gives 0.44. That supports a large change's direction, and not its size. The other quantities are unchecked. No measured shift was compared for Ge.", "limits": "There is no silicon channel, gate metal or fixed charge, and the layer was put at the interface by hand. The potentials have no explicit long-range electrostatics. PET-MAD's energies favour large dipoles more than r²SCAN's do, so it probably exaggerates differences between layers. The slab's free faces can set its gap. The melt's height is fixed by an assumed volume for each oxide, which the added thickness mostly repeats.", "note": "This is one small glass. Its step scatters from glass to glass by 0.6 to 1.2 V, depending on the layer, so only the mean of many is a prediction. A state's shares are as the DFT code divides it among the atoms, and another division would give other shares.", "zero_of_the_shifts": "The blank only adds HfO₂ to HfO₂, which should shift nothing, yet its vacuum step lies 0.26 ± 0.05 V from that of the stack with no layer, for an unknown cause. So the zero of these shifts is unsure by about that much, and those from the blank were mostly more negative than the measured ones. This layer's mean shift is negative from the blank and positive from the stack with no layer, so the calculation doesn't show which way it moves a threshold.", "threshold_shift_of_all_cells_V": {"mean": -0.209, "standard_error": 0.072, "cells": 126, "mean_from_the_stack_with_no_layer": 0.06}, "r2SCAN": {"vacuum_step_hafnia_less_silica_eV": -1.327, "slab_gap_eV": 3.769, "highest_filled_state_shares": {"Si": 0.0, "O": 0.95, "Hf": 0.04, "Ge": 0.0, "Ta": 0.0}, "lowest_empty_state_shares": {"Si": 0.01, "O": 0.39, "Hf": 0.1, "Ge": 0.08, "Ta": 0.42}, "threshold_shift_V": -0.092, "largest_force_left_eV_per_angstrom": 0.081, "dopants": {"Ge": {"effective_coordination_number": 4.4, "oxygen_bond_angstrom": 1.793, "share_of_its_oxygens_on_Si": 0.2, "share_of_its_oxygens_on_Hf": 0.6}, "Ta": {"effective_coordination_number": 5.75, "oxygen_bond_angstrom": 2.002, "share_of_its_oxygens_on_Si": 0.15, "share_of_its_oxygens_on_Hf": 0.62}}, "Si_O_Si_bridges": 42, "oxygens_on_one_Si": 12, "O_O_bonds": 0}, "structure_from_the_learned_potentials": {"cell_angstrom": [10.5, 10.5, 29.0], "elements": "Si O O Si Si Si Si O O Si Si O Si O O O O O O Si O O Si O O O O Si O Si O Si O O O O O O Si O O O Si O Si O Si Si O Si O Si Si O O Si O O O O O O O Si O Si O O O O O O O O O Hf Hf Hf O O O Hf O Hf O Hf O Hf Hf Hf O O O Hf O O Hf Hf O O Hf Hf O O O Hf O O Hf O O Hf O O O O O Hf Hf O O Hf O O Hf O O Hf Hf O O O O O O O O O O O Hf O O O O O O Ge Ge Ta Ta Ge O O O O O O O Ge O O O O Ge O O O Ge", "tags": "0001100000110101011101100110010111110111010011111000110111100100101010101212122222122221221121121121212111221112112121221122122221112112112111221111111111111111111111111", "positions_angstrom": [[0.76, 0.581, 5.845], [4.452, 4.374, 8.011], [8.65, 3.185, 6.734], [1.443, 3.586, 14.797], [9.979, 4.623, 10.487], [4.683, 7.5, 6.544], [5.706, 1.906, 5.937], [0.191, 9.733, 6.551], [2.17, 0.05, 5.192], [8.631, 1.666, 6.145], [6.116, 6.85, 10.543], [4.556, 6.661, 10.156], [9.533, 9.768, 7.694], [10.001, 5.155, 17.066], [4.379, 6.017, 5.931], [0.202, 1.652, 13.232], [1.183, 1.844, 6.77], [1.131, 9.739, 14.091], [8.765, 5.103, 11.417], [10.385, 0.104, 13.376], [5.341, 3.475, 5.673], [5.697, 10.181, 9.362], [7.707, 5.245, 12.614], [3.704, 10.429, 7.447], [3.813, 7.754, 7.9], [3.459, 9.884, 12.384], [0.69, 5.687, 10.748], [9.352, 4.511, 7.338], [2.787, 3.875, 6.034], [0.916, 2.624, 12.172], [4.206, 8.718, 5.554], [9.997, 3.552, 16.822], [10.256, 9.95, 9.133], [6.932, 1.889, 15.549], [10.402, 3.191, 15.314], [8.073, 9.89, 10.445], [7.197, 1.58, 5.394], [6.185, 8.316, 11.18], [3.212, 4.353, 9.051], [6.447, 5.865, 11.784], [8.646, 0.603, 7.387], [3.632, 3.882, 10.528], [1.56, 3.396, 6.981], [2.054, 3.38, 8.527], [3.286, 7.123, 9.267], [1.536, 3.73, 13.182], [0.971, 7.26, 11.004], [3.52, 2.31, 10.928], [2.127, 7.94, 10.045], [7.62, 7.162, 7.693], [9.89, 1.242, 5.152], [4.726, 0.668, 8.477], [6.494, 9.82, 10.746], [4.413, 2.106, 12.252], [8.622, 8.436, 7.69], [9.62, 9.479, 10.542], [7.082, 6.783, 9.211], [3.934, 1.47, 9.619], [7.277, 3.792, 13.261], [9.582, 4.357, 8.934], [0.354, 4.46, 6.702], [1.57, 7.548, 12.496], [4.675, 0.869, 5.217], [4.265, 4.461, 6.386], [10.259, 10.147, 11.844], [3.661, 10.243, 5.822], [2.512, 5.777, 8.886], [8.454, 5.859, 7.109], [10.405, 3.193, 11.078], [5.608, 1.663, 7.554], [8.325, 6.116, 13.87], [6.298, 7.531, 6.806], [0.294, 7.081, 18.432], [6.485, 1.585, 23.846], [10.308, 8.55, 20.264], [5.047, 1.584, 22.32], [2.386, 1.548, 17.139], [10.302, 5.079, 22.316], [6.159, 10.332, 22.033], [8.93, 5.078, 23.784], [3.633, 6.839, 21.841], [10.297, 1.583, 22.317], [0.83, 2.907, 17.764], [5.044, 8.585, 22.326], [3.631, 10.337, 21.838], [7.632, 10.332, 23.418], [8.891, 3.323, 21.833], [6.082, 6.509, 19.377], [7.635, 6.831, 23.419], [7.635, 3.328, 23.416], [8.959, 2.706, 17.75], [2.668, 8.431, 19.231], [3.674, 8.589, 23.798], [1.462, 6.183, 16.968], [2.125, 5.058, 18.536], [8.885, 6.833, 21.834], [6.875, 10.148, 19.834], [3.516, 10.207, 19.723], [1.233, 8.584, 23.845], [10.219, 4.907, 20.136], [2.382, 6.833, 23.423], [8.514, 3.395, 19.76], [6.168, 3.332, 22.025], [10.422, 2.182, 20.082], [7.722, 5.347, 19.798], [1.43, 3.66, 19.664], [0.918, 3.331, 22.025], [6.49, 5.08, 23.846], [10.279, 9.218, 15.914], [7.99, 4.435, 15.93], [9.834, 9.455, 17.911], [2.384, 3.331, 23.419], [0.684, 0.59, 16.597], [6.69, 10.189, 17.741], [0.911, 6.833, 22.032], [5.047, 8.92, 20.195], [0.909, 10.334, 22.032], [9.146, 6.899, 19.6], [2.38, 10.334, 23.422], [8.926, 8.583, 23.789], [8.346, 0.92, 19.517], [10.067, 0.943, 18.448], [3.675, 1.584, 23.795], [3.64, 3.33, 21.837], [4.888, 3.28, 19.067], [6.16, 6.834, 22.035], [1.238, 5.081, 23.845], [10.296, 8.584, 22.318], [5.051, 5.081, 22.322], [1.675, 8.417, 16.83], [1.429, 0.102, 19.078], [3.725, 10.41, 17.457], [8.881, 10.334, 21.831], [5.524, 4.986, 17.899], [6.418, 6.703, 15.737], [6.486, 8.582, 23.848], [2.928, 2.33, 19.13], [5.126, 1.115, 20.056], [1.233, 1.587, 23.847], [4.95, 5.051, 20.228], [3.731, 8.471, 16.586], [1.739, 5.014, 15.422], [3.679, 5.082, 23.79], [8.925, 1.578, 23.791], [10.006, 7.913, 10.717], [6.179, 0.186, 12.081], [3.606, 6.413, 16.55], [4.69, 0.529, 12.939], [6.766, 8.318, 16.829], [8.601, 6.331, 15.789], [5.627, 0.765, 16.339], [2.45, 8.803, 13.333], [7.483, 8.198, 19.862], [4.673, 0.788, 14.667], [5.569, 9.282, 15.821], [2.454, 2.49, 15.442], [8.261, 8.387, 15.845], [6.723, 2.93, 19.298], [2.031, 1.844, 11.319], [5.151, 5.58, 16.301], [4.731, 2.186, 17.235], [5.367, 7.77, 17.87], [10.344, 7.13, 15.598], [7.892, 6.903, 17.759], [6.849, 3.55, 14.939], [9.294, 10.273, 14.48], [5.233, 4.243, 15.173], [3.38, 8.287, 14.658], [0.946, 8.744, 18.835]]}, "structure_after_r2SCAN": {"cell_angstrom": [10.5, 10.5, 29.0], "elements": "Si O O Si Si Si Si O O Si Si O Si O O O O O O Si O O Si O O O O Si O Si O Si O O O O O O Si O O O Si O Si O Si Si O Si O Si Si O O Si O O O O O O O Si O Si O O O O O O O O O Hf Hf Hf O O O Hf O Hf O Hf O Hf Hf Hf O O O Hf O O Hf Hf O O Hf Hf O O O Hf O O Hf O O Hf O O O O O Hf Hf O O Hf O O Hf O O Hf Hf O O O O O O O O O O O Hf O O O O O O Ge Ge Ta Ta Ge O O O O O O O Ge O O O O Ge O O O Ge", "tags": "0001100000110101011101100110010111110111010011111000110111100100101010101212122222122221221121121121212111221112112121221122122221112112112111221111111111111111111111111", "positions_angstrom": [[0.76, 0.581, 5.845], [4.452, 4.374, 8.011], [8.65, 3.185, 6.734], [1.36, 3.668, 14.682], [9.97, 4.621, 10.472], [4.683, 7.5, 6.544], [5.706, 1.906, 5.937], [0.191, 9.733, 6.551], [2.17, 0.05, 5.192], [8.631, 1.666, 6.145], [6.076, 6.848, 10.512], [4.518, 6.635, 10.13], [9.533, 9.768, 7.694], [9.906, 5.226, 16.963], [4.379, 6.017, 5.931], [0.216, 1.681, 13.186], [1.183, 1.844, 6.77], [1.102, 9.773, 14.02], [8.766, 5.12, 11.395], [10.368, 0.14, 13.298], [5.341, 3.475, 5.673], [5.689, 10.173, 9.348], [7.676, 5.247, 12.555], [3.704, 10.429, 7.447], [3.813, 7.754, 7.9], [3.403, 9.92, 12.286], [0.685, 5.679, 10.72], [9.352, 4.511, 7.338], [2.787, 3.875, 6.034], [0.91, 2.639, 12.104], [4.206, 8.718, 5.554], [9.878, 3.626, 16.684], [10.243, 9.952, 9.126], [6.837, 1.922, 15.439], [10.312, 3.287, 15.178], [8.047, 9.859, 10.451], [7.197, 1.58, 5.394], [6.123, 8.307, 11.162], [3.202, 4.37, 9.035], [6.415, 5.845, 11.729], [8.646, 0.603, 7.387], [3.612, 3.919, 10.518], [1.56, 3.396, 6.981], [2.054, 3.38, 8.527], [3.257, 7.118, 9.244], [1.493, 3.796, 13.072], [0.939, 7.254, 10.968], [3.519, 2.345, 10.896], [2.095, 7.934, 10.014], [7.62, 7.162, 7.693], [9.89, 1.242, 5.152], [4.726, 0.668, 8.477], [6.466, 9.804, 10.738], [4.411, 2.133, 12.215], [8.622, 8.436, 7.69], [9.597, 9.473, 10.52], [7.066, 6.796, 9.201], [3.949, 1.496, 9.603], [7.266, 3.792, 13.192], [9.582, 4.357, 8.934], [0.354, 4.46, 6.702], [1.516, 7.564, 12.456], [4.675, 0.869, 5.217], [4.265, 4.461, 6.386], [10.289, 10.177, 11.771], [3.661, 10.243, 5.822], [2.484, 5.782, 8.832], [8.454, 5.859, 7.109], [10.368, 3.174, 11.029], [5.608, 1.663, 7.554], [8.262, 6.142, 13.8], [6.298, 7.531, 6.806], [0.219, 7.145, 18.314], [6.339, 1.651, 23.695], [10.187, 8.623, 20.125], [4.901, 1.65, 22.169], [2.274, 1.619, 17.01], [10.156, 5.146, 22.165], [6.013, 10.399, 21.882], [8.784, 5.144, 23.633], [3.487, 6.906, 21.69], [10.151, 1.65, 22.166], [0.717, 2.983, 17.629], [4.898, 8.651, 22.175], [3.485, 10.403, 21.687], [7.486, 10.398, 23.267], [8.745, 3.39, 21.682], [5.971, 6.574, 19.246], [7.489, 6.898, 23.267], [7.489, 3.395, 23.265], [8.858, 2.762, 17.612], [2.564, 8.507, 19.113], [3.527, 8.655, 23.647], [1.388, 6.263, 16.845], [2.046, 5.104, 18.398], [8.739, 6.9, 21.682], [6.78, 10.197, 19.736], [3.402, 10.3, 19.573], [1.087, 8.65, 23.694], [10.11, 4.972, 19.986], [2.236, 6.9, 23.272], [8.402, 3.471, 19.611], [6.022, 3.398, 21.874], [10.311, 2.238, 19.943], [7.61, 5.413, 19.67], [1.328, 3.728, 19.53], [0.772, 3.398, 21.874], [6.344, 5.146, 23.695], [10.2, 9.266, 15.802], [7.92, 4.469, 15.86], [9.747, 9.508, 17.788], [2.238, 3.398, 23.268], [0.58, 0.662, 16.47], [6.604, 10.232, 17.623], [0.765, 6.9, 21.881], [4.93, 8.999, 20.047], [0.763, 10.401, 21.881], [9.042, 6.959, 19.45], [2.234, 10.401, 23.271], [8.779, 8.65, 23.637], [8.233, 0.979, 19.366], [9.953, 1.009, 18.317], [3.529, 1.65, 23.643], [3.494, 3.396, 21.686], [4.785, 3.346, 18.922], [6.014, 6.901, 21.883], [1.092, 5.147, 23.694], [10.15, 8.651, 22.167], [4.905, 5.147, 22.17], [1.611, 8.486, 16.69], [1.33, 0.176, 18.947], [3.647, 10.48, 17.318], [8.735, 10.401, 21.68], [5.441, 5.049, 17.76], [6.352, 6.765, 15.623], [6.339, 8.649, 23.697], [2.817, 2.385, 18.999], [5.014, 1.195, 19.921], [1.086, 1.653, 23.696], [4.836, 5.115, 20.082], [3.663, 8.532, 16.462], [1.642, 5.095, 15.306], [3.533, 5.149, 23.639], [8.779, 1.645, 23.64], [9.974, 7.906, 10.689], [6.14, 0.176, 12.065], [3.532, 6.472, 16.43], [4.636, 0.541, 12.879], [6.682, 8.389, 16.696], [8.529, 6.382, 15.705], [5.527, 0.814, 16.249], [2.407, 8.835, 13.243], [7.374, 8.257, 19.745], [4.538, 0.818, 14.598], [5.5, 9.343, 15.684], [2.364, 2.574, 15.331], [8.189, 8.441, 15.736], [6.616, 3.004, 19.173], [2.033, 1.863, 11.271], [5.076, 5.646, 16.16], [4.633, 2.267, 17.108], [5.288, 7.838, 17.737], [10.266, 7.189, 15.49], [7.814, 6.969, 17.652], [6.787, 3.586, 14.854], [9.237, 10.31, 14.355], [5.18, 4.309, 15.035], [3.359, 8.3, 14.536], [0.843, 8.814, 18.717]]}, "run_times": ["melt and quench of 2 cells with the learned potential PET-MAD, 64 runs (169 atoms): 2,138 to 6,758 s each on 4 vCPUs (AMD EPYC, Intel Xeon).", "r²SCAN relaxation, 127 runs (169 atoms): 109 to 902 s each on 16 vCPUs (AMD EPYC, Intel Xeon).", "HSE06 single point, 4 runs (169 atoms): 449 to 876 s each on 16 vCPUs (AMD EPYC, Intel Xeon)."]}